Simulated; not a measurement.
{"material": "amorphous SiO₂/largely crystalline HfO₂ with an oxide layer of 75% Sm and 25% Zr", "family": "dipole layers between amorphous silica and largely crystalline hafnia", "design": {"dopant": "Zr", "codopant": "Sm", "share": 75}, "added_cations_1e14_per_cm2": {"Sm": 5.44, "Zr": 1.81}, "method": "Learned potentials made this structure. NEP89 quenched the two films, and PET-MAD relaxed them, and then, with every mass set to 25 u, melted the middle of the stack at 5000 K, held it at 3200 K for 4.5 ps, cooled it to 1400 K in 9 ps and then to 100 K, and relaxed it. r²SCAN in our DFT code at 500 eV (PAW, Γ point, dipole correction) then relaxed it for up to 12 steps, towards 0.12 eV/Å. Atoms tagged 0 stayed where the potentials put them, and those tagged 2 moved as one body. The undoped stacks' and crystalline oxides' values were calculated beforehand in our DFT code, with the same PAW files. A threshold shift is the vacuum step of a blank, which is the same stack with a layer of HfO₂, less this stack's. The learned potential is poor for open 4f shells, so it melted Y in place of Sm, and only the DFT relaxation tells the two apart. There Sm is trivalent, with its 4f electrons held in the core, so their levels are left out of the gap.", "check_against_measurements": "This method missed its check: for six elements, differences between mean shifts were 0.32 V off, where 0.25 was allowed and predicting no change gives 0.44. That supports a large change's direction, and not its size. The other quantities are unchecked. No measured shift was compared for Sm. No measured shift was compared for Zr.", "limits": "There is no silicon channel, gate metal or fixed charge, and the layer was put at the interface by hand. The potentials have no explicit long-range electrostatics. PET-MAD's energies favour large dipoles more than r²SCAN's do, so it probably exaggerates differences between layers. The slab's free faces can set its gap. The melt's height is fixed by an assumed volume for each oxide, which the added thickness mostly repeats.", "note": "This is one small glass. Its step scatters from glass to glass by 0.6 to 1.2 V, depending on the layer, so only the mean of many is a prediction. A state's shares are as our DFT code divides it among the atoms, and another division would give other shares.", "caution": "Some of these results are doubtful; see the notes after them.", "zero_of_the_shifts": "The blank only adds HfO₂ to HfO₂, which should shift nothing, yet its vacuum step lies 0.26 ± 0.05 V from that of the stack with no layer, for an unknown cause. So the zero of these shifts is unsure by about that much, and those from the blank were mostly more negative than the measured ones.", "threshold_shift_of_all_cells_V": {"mean": -0.406, "standard_error": 0.067, "cells": 128, "mean_from_the_stack_with_no_layer": -0.142}, "r2SCAN": {"vacuum_step_hafnia_less_silica_eV": 0.271, "slab_gap_eV": 4.051, "highest_filled_state_shares": {"O": 0.95, "Si": 0.0, "Hf": 0.03, "Sm": 0.01, "Zr": 0.0}, "lowest_empty_state_shares": {"O": 0.62, "Si": 0.36, "Hf": 0.0, "Sm": 0.02, "Zr": 0.0}, "threshold_shift_V": -0.725, "largest_force_left_eV_per_angstrom": 0.099, "dopants": {"Sm": {"effective_coordination_number": 5.53, "oxygen_bond_angstrom": 2.329, "share_of_its_oxygens_on_Si": 0.43, "share_of_its_oxygens_on_Hf": 0.57}, "Zr": {"effective_coordination_number": 5.27, "oxygen_bond_angstrom": 2.078, "share_of_its_oxygens_on_Si": 0.3, "share_of_its_oxygens_on_Hf": 0.5}}, "Si_O_Si_bridges": 40, "oxygens_on_one_Si": 15, "O_O_bonds": 0}, "structure_from_the_learned_potentials": {"cell_angstrom": [10.5, 10.5, 30.0], "elements": "O O Si Si Si O O O Si O O Si O O Si O Si O Si Si O O O O O Si O Si O O O O Si O Si Si O O Si O O O O Si O O O O O O Si O O Si O O O O O O Si O Si O Si Si O O O Si Si O O O O O O O Hf O O Hf O Hf O Hf Hf O Hf O Hf Hf O O Hf O O O Hf O O O O O O Hf O O Hf O O Hf O O Hf O Hf O Hf O Hf Hf Hf O Hf O Hf O O O Hf O O O O O O O O O Hf O O Hf O Sm O O Sm O O Zr O Sm O Sm Zr O Sm O Sm O O O O", "tags": "111000111001100110111010000111100000001000100111101011110011111010111000221111211121221112211211222122211221112111112111122122111212121122111112111111111111111111111", "positions_angstrom": [[5.131, 0.506, 11.43], [9.491, 0.026, 11.289], [1.746, 6.235, 11.516], [5.177, 0.056, 7.17], [10.236, 8.836, 7.555], [8.065, 0.122, 8.869], [4.444, 4.866, 14.308], [2.514, 0.316, 11.042], [6.855, 3.357, 10.899], [1.141, 4.42, 7.949], [4.697, 5.555, 5.989], [1.883, 3.1, 12.076], [8.153, 3.503, 11.689], [2.021, 5.082, 5.584], [1.091, 3.98, 6.383], [3.312, 7.766, 15.069], [7.727, 6.669, 13.732], [6.965, 6.523, 7.132], [8.892, 9.783, 10.013], [4.964, 5.311, 9.734], [1.251, 6.204, 9.928], [5.476, 10.496, 8.732], [8.11, 6.519, 9.601], [4.266, 1.364, 6.77], [8.49, 2.088, 7.14], [3.159, 6.142, 6.115], [2.283, 10.496, 5.799], [5.338, 1.077, 9.922], [1.794, 4.695, 12.108], [1.59, 2.648, 10.492], [5.582, 6.806, 10.063], [9.384, 10.019, 6.759], [2.674, 8.983, 6.313], [4.204, 9.258, 6.89], [2.622, 1.268, 6.783], [8.585, 3.684, 6.796], [8.774, 4.814, 7.976], [2.877, 6.382, 7.702], [2.502, 1.487, 9.84], [6.706, 0.15, 6.563], [2.934, 7.616, 5.431], [1.292, 8.655, 7.144], [3.605, 10.195, 13.445], [8.154, 0.487, 7.29], [1.854, 2.555, 6.204], [7.666, 8.772, 10.552], [3.391, 4.959, 9.667], [6.534, 7.097, 14.761], [5.663, 4.398, 10.933], [9.471, 7.399, 7.363], [4.015, 4.079, 15.632], [7.084, 4.106, 6.205], [5.418, 0.344, 15.69], [0.116, 7.503, 13.658], [6.617, 2.095, 9.975], [3.292, 2.279, 12.478], [10.009, 3.853, 5.95], [5.543, 4.683, 8.352], [7.008, 6.773, 12.208], [3.153, 6.886, 11.875], [7.093, 7.259, 10.626], [6.949, 2.199, 14.391], [3.698, 0.685, 12.217], [2.164, 1.002, 8.342], [6.174, 1.816, 15.719], [2.068, 5.464, 8.765], [0.74, 2.476, 13.041], [4.037, 2.008, 9.674], [5.149, 3.015, 16.158], [8.352, 6.4, 7.995], [6.032, 5.204, 6.879], [10.206, 9.215, 9.136], [9.342, 3.336, 22.925], [1.836, 10.196, 22.306], [9.83, 1.716, 20.82], [2.618, 3.304, 15.494], [9.813, 10.211, 18.869], [9.775, 3.591, 18.938], [3.278, 8.597, 22.754], [7.534, 4.481, 20.786], [9.933, 6.81, 19.116], [1.79, 6.992, 16.442], [9.92, 8.68, 24.569], [5.763, 3.659, 21.459], [1.866, 1.601, 24.231], [3.047, 1.56, 22.568], [8.812, 8.514, 19.332], [4.955, 5.693, 21.646], [6.101, 10.346, 17.895], [4.096, 3.378, 22.72], [8.653, 1.417, 22.72], [1.088, 6.864, 20.417], [2.254, 6.942, 18.602], [6.777, 4.752, 23.465], [6.033, 0.003, 21.455], [0.702, 6.325, 14.613], [9.733, 7.03, 22.684], [7.179, 7.743, 24.496], [5.904, 6.616, 23.544], [0.148, 8.598, 20.592], [9.847, 10.171, 22.429], [1.471, 3.552, 22.431], [1.947, 8.648, 24.384], [6.837, 2.003, 21.979], [1.926, 1.788, 20.825], [0.593, 6.923, 24.144], [1.69, 6.812, 22.446], [4.534, 1.408, 20.914], [5.892, 7.334, 20.584], [2.327, 5.11, 20.614], [1.859, 5.027, 24.454], [0.586, 0.04, 20.601], [0.137, 1.467, 17.219], [2.203, 8.998, 17.045], [3.399, 1.744, 19.307], [7.684, 8.984, 20.933], [8.686, 5.24, 22.686], [7.372, 6.898, 19.281], [0.777, 3.48, 20.375], [4.846, 8.702, 17.198], [8.694, 5.242, 19.29], [2.99, 5.173, 22.745], [0.478, 3.385, 24.125], [2.202, 3.326, 18.798], [8.349, 8.539, 23.091], [9.862, 1.42, 24.413], [3.396, 8.787, 18.817], [10.175, 5.161, 20.971], [7.578, 8.91, 17.667], [7.346, 10.333, 23.089], [3.5, 5.063, 18.85], [9.883, 5.21, 24.466], [9.934, 0.965, 14.594], [5.363, 8.388, 22.307], [7.369, 6.827, 22.077], [2.982, 8.081, 20.777], [3.908, 6.763, 23.806], [4.274, 0.02, 22.992], [5.249, 9.219, 19.785], [6.942, 0.67, 19.56], [9.746, 5.536, 16.009], [3.834, 5.224, 16.841], [4.736, 3.64, 19.625], [0.654, 10.27, 24.019], [8.396, 5.261, 14.164], [0.175, 9.887, 16.291], [7.159, 1.488, 17.028], [4.859, 6.595, 18.966], [8.832, 1.657, 18.571], [0.684, 8.944, 14.094], [10.388, 7.698, 16.554], [0.917, 2.298, 15.618], [8.985, 7.704, 13.755], [0.461, 0.201, 12.839], [0.906, 5.277, 16.998], [4.496, 6.787, 13.544], [3.586, 9.791, 15.566], [0.499, 7.09, 12.14], [8.794, 2.95, 13.756], [2.265, 10.358, 19.416], [6.367, 7.033, 17.152], [1.979, 0.496, 15.415], [8.154, 5.469, 17.277], [9.878, 3.619, 15.484], [4.185, 0.574, 17.954]]}, "structure_after_r2SCAN": {"cell_angstrom": [10.5, 10.5, 30.0], "elements": "O O Si Si Si O O O Si O O Si O O Si O Si O Si Si O O O O O Si O Si O O O O Si O Si Si O O Si O O O O Si O O O O O O Si O O Si O O O O O O Si O Si O Si Si O O O Si Si O O O O O O O Hf O O Hf O Hf O Hf Hf O Hf O Hf Hf O O Hf O O O Hf O O O O O O Hf O O Hf O O Hf O O Hf O Hf O Hf O Hf Hf Hf O Hf O Hf O O O Hf O O O O O O O O O Hf O O Hf O Sm O O Sm O O Zr O Sm O Sm Zr O Sm O Sm O O O O", "tags": "111000111001100110111010000111100000001000100111101011110011111010111000221111211121221112211211222122211221112111112111122122111212121122111112111111111111111111111", "positions_angstrom": [[5.087, 0.556, 11.4], [9.487, 0.084, 11.256], [1.583, 6.371, 11.397], [5.177, 0.056, 7.17], [10.236, 8.836, 7.555], [8.065, 0.122, 8.869], [4.241, 5.091, 14.051], [2.493, 0.422, 10.954], [6.868, 3.443, 10.783], [1.141, 4.42, 7.949], [4.697, 5.555, 5.989], [1.856, 3.255, 12.023], [8.226, 3.72, 11.424], [2.021, 5.082, 5.584], [1.091, 3.98, 6.383], [3.072, 7.932, 14.961], [7.554, 6.821, 13.638], [6.965, 6.523, 7.132], [8.897, 9.798, 10.013], [4.939, 5.34, 9.709], [1.138, 6.217, 9.818], [5.476, 10.496, 8.732], [8.074, 6.523, 9.584], [4.266, 1.364, 6.77], [8.49, 2.088, 7.14], [3.159, 6.142, 6.115], [2.283, 10.496, 5.799], [5.329, 1.116, 9.895], [1.785, 4.856, 12.031], [1.599, 2.777, 10.434], [5.531, 6.851, 9.973], [9.384, 10.019, 6.759], [2.674, 8.983, 6.313], [4.204, 9.258, 6.89], [2.622, 1.268, 6.783], [8.585, 3.684, 6.796], [8.774, 4.814, 7.976], [2.877, 6.382, 7.702], [2.502, 1.599, 9.794], [6.706, 0.15, 6.563], [2.934, 7.616, 5.431], [1.292, 8.655, 7.144], [3.398, 10.223, 13.296], [8.154, 0.487, 7.29], [1.854, 2.555, 6.204], [7.653, 8.791, 10.518], [3.368, 4.984, 9.674], [6.348, 7.309, 14.597], [5.627, 4.42, 10.896], [9.471, 7.399, 7.363], [3.983, 4.261, 15.395], [7.084, 4.106, 6.205], [5.145, 0.478, 15.383], [-0.116, 7.585, 13.506], [6.614, 2.122, 9.952], [3.236, 2.366, 12.43], [10.009, 3.853, 5.95], [5.543, 4.683, 8.352], [6.876, 6.794, 12.108], [2.928, 7.172, 11.628], [7.041, 7.298, 10.559], [6.748, 2.132, 13.911], [3.643, 0.778, 12.143], [2.164, 1.002, 8.342], [6.019, 1.87, 15.302], [2.068, 5.464, 8.765], [0.704, 2.679, 12.997], [4.051, 2.077, 9.611], [5.153, 3.177, 15.73], [8.352, 6.4, 7.995], [6.032, 5.204, 6.879], [10.206, 9.215, 9.136], [8.974, 3.585, 22.68], [1.469, 10.446, 22.061], [9.498, 1.974, 20.562], [2.571, 3.494, 15.436], [9.454, 10.429, 18.595], [9.52, 3.919, 18.664], [2.911, 8.846, 22.509], [7.169, 4.684, 20.558], [9.571, 7.047, 18.888], [1.43, 7.284, 16.187], [9.553, 8.93, 24.324], [5.375, 3.895, 21.21], [1.499, 1.851, 23.986], [2.68, 1.81, 22.323], [8.428, 8.744, 19.1], [4.599, 5.941, 21.431], [5.785, 10.559, 17.631], [3.728, 3.628, 22.476], [8.286, 1.667, 22.475], [0.723, 7.108, 20.181], [1.887, 7.194, 18.345], [6.41, 5.002, 23.22], [5.66, 0.259, 21.22], [0.411, 6.379, 14.449], [9.365, 7.28, 22.438], [6.812, 7.993, 24.251], [5.536, 6.866, 23.299], [-0.212, 8.848, 20.348], [9.48, 10.421, 22.184], [1.104, 3.802, 22.186], [1.58, 8.898, 24.14], [6.468, 2.243, 21.728], [1.581, 2.04, 20.57], [0.226, 7.172, 23.899], [1.323, 7.062, 22.201], [4.179, 1.673, 20.666], [5.501, 7.577, 20.357], [1.958, 5.353, 20.336], [1.492, 5.277, 24.209], [0.24, 0.281, 20.349], [0.061, 1.688, 17.119], [1.841, 9.253, 16.846], [3.056, 1.947, 19.042], [7.308, 9.26, 20.676], [8.319, 5.49, 22.44], [6.989, 7.106, 19.06], [0.458, 3.732, 20.135], [4.5, 8.936, 17.004], [8.34, 5.484, 19.121], [2.623, 5.422, 22.5], [0.111, 3.634, 23.88], [1.872, 3.528, 18.524], [7.982, 8.789, 22.846], [9.495, 1.669, 24.168], [3.056, 8.972, 18.613], [9.813, 5.405, 20.758], [7.239, 9.126, 17.45], [6.979, 10.583, 22.844], [3.074, 5.272, 18.506], [9.516, 5.46, 24.221], [9.75, 1.128, 14.453], [4.996, 8.638, 22.062], [7.006, 7.085, 21.824], [2.609, 8.318, 20.554], [3.541, 7.013, 23.561], [3.907, 0.27, 22.747], [4.89, 9.483, 19.55], [6.549, 0.966, 19.257], [9.526, 5.612, 15.954], [4.011, 5.354, 16.661], [4.341, 3.931, 19.389], [0.287, 10.519, 23.774], [8.218, 5.439, 14.143], [-0.267, 10.11, 16.164], [6.995, 1.541, 16.606], [4.382, 6.879, 18.801], [8.505, 1.964, 18.296], [0.543, 8.953, 14.054], [9.994, 7.779, 16.348], [0.843, 2.518, 15.525], [8.78, 7.88, 13.533], [0.562, 0.293, 12.816], [0.848, 5.466, 16.802], [4.309, 7.096, 13.326], [3.306, 9.98, 15.444], [0.292, 7.17, 11.994], [8.704, 3.031, 13.567], [1.965, 10.583, 19.214], [5.931, 7.07, 16.937], [1.725, 0.7, 15.11], [7.853, 5.568, 17.114], [9.696, 3.711, 15.426], [3.844, 0.85, 17.611]]}, "notes_on_the_results": {"known_limit": "Where our DFT code holds a lanthanide's 4f shell in the core, it uses pslibrary's PAW files with an added f projector. That projector was set by agreement with VASP, so a repeat in VASP isn't wholly independent. "}, "run_times": ["melt and quench of 2 cells with the learned potential PET-MAD, 64 runs (165 atoms): 2,221 to 6,675 s each on 4 vCPUs (AMD EPYC, Intel Xeon).", "r²SCAN relaxation in our DFT code, 128 runs (165 atoms): 161 to 1,222 s each on 16 vCPUs (AMD EPYC, Intel Xeon).", "HSE06 single point in our DFT code, 4 runs (165 atoms): 526 to 1,057 s each on 16 vCPUs (AMD EPYC, Intel Xeon)."]}